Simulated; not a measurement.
{"material": "amorphous SiO₂/largely crystalline HfO₂ with an oxide layer of 50% Gd and 50% Ge", "family": "dipole layers between amorphous silica and largely crystalline hafnia", "design": {"dopant": "Ge", "codopant": "Gd", "share": 50}, "added_cations_1e14_per_cm2": {"Gd": 3.63, "Ge": 3.63}, "method": "Learned potentials made this structure. NEP89 quenched the two films, and PET-MAD relaxed them, and then, with every mass set to 25 u, melted the middle of the stack at 5000 K, held it at 3200 K for 4.5 ps, cooled it to 1400 K in 9 ps and then to 100 K, and relaxed it. r²SCAN in VASP at 420 eV (PAW, Γ point, dipole correction) then relaxed it for up to 12 steps, towards 0.12 eV/Å. Atoms tagged 0 stayed where the potentials put them, and those tagged 2 moved as one body. A threshold shift is the vacuum step of a blank, which is the same stack with a layer of HfO₂, less this stack's. The learned potential is poor for open 4f shells, so it melted Y in place of Gd, and only the DFT relaxation tells the two apart. There Gd is trivalent, with its 4f electrons held in the core, so their levels are left out of the gap. Our DFT code has no PAW file of Eu, Gd or Yb with 4f in the core, so VASP calculated these cells. The undoped ones are our DFT code's.", "check_against_measurements": "This method missed its check: for six elements, differences between mean shifts were 0.32 V off, where 0.25 was allowed and predicting no change gives 0.44. That supports a large change's direction, and not its size. The other quantities are unchecked. Measured with Gd alone, in other stacks: about −0.35 V from a cap of unknown dose, though +0.11 V without the gate's silicon overlayer (Caraveo-Frescas et al., Applied Physics Letters, 2012). No measured shift was compared for Ge.", "limits": "There is no silicon channel, gate metal or fixed charge, and the layer was put at the interface by hand. The potentials have no explicit long-range electrostatics. PET-MAD's energies favour large dipoles more than r²SCAN's do, so it probably exaggerates differences between layers. The slab's free faces can set its gap. The melt's height is fixed by an assumed volume for each oxide, which the added thickness mostly repeats.", "note": "This is one small glass. Its step scatters from glass to glass by 0.6 to 1.2 V, depending on the layer, so only the mean of many is a prediction. A state's shares are of its weight inside VASP's PAW spheres, and another division would give other shares.", "zero_of_the_shifts": "The blank only adds HfO₂ to HfO₂, which should shift nothing, yet its vacuum step lies 0.26 ± 0.05 V from that of the stack with no layer, for an unknown cause. So the zero of these shifts is unsure by about that much, and those from the blank were mostly more negative than the measured ones.", "threshold_shift_of_all_cells_V": {"mean": -0.28, "standard_error": 0.069, "cells": 125, "mean_from_the_stack_with_no_layer": -0.024}, "r2SCAN": {"vacuum_step_hafnia_less_silica_eV": -0.099, "slab_gap_eV": 3.397, "highest_filled_state_shares": {"O": 0.94, "Si": 0.0, "Hf": 0.06, "Ge": 0.0, "Gd": 0.0}, "lowest_empty_state_shares": {"O": 0.45, "Si": 0.04, "Hf": 0.1, "Ge": 0.33, "Gd": 0.08}, "threshold_shift_V": -1.528, "largest_force_left_eV_per_angstrom": 0.111, "dopants": {"Gd": {"effective_coordination_number": 5.21, "oxygen_bond_angstrom": 2.266, "share_of_its_oxygens_on_Si": 0.42, "share_of_its_oxygens_on_Hf": 0.58}, "Ge": {"effective_coordination_number": 3.92, "oxygen_bond_angstrom": 1.755, "share_of_its_oxygens_on_Si": 0.29, "share_of_its_oxygens_on_Hf": 0.57}}, "Si_O_Si_bridges": 41, "oxygens_on_one_Si": 14, "O_O_bonds": 0}, "structure_from_the_learned_potentials": {"cell_angstrom": [10.5, 10.5, 29.0], "elements": "O O O Si O Si Si Si O O O O O O Si O Si Si O O O O O O Si O Si O O Si Si Si O Si O O O Si Si O O O O O O O O Si O O O Si O Si O O O O O O Si O Si O Si O Si O Si O Si O O O O O O O Hf O O O O O O Hf Hf Hf O Hf O Hf O O Hf O O O O O O O O O O Hf O O Hf O O O O Hf O Hf Hf O O O O Hf O Hf O O Hf O O O Hf Hf O O Hf Hf Hf Hf O Hf Hf O O Hf O Ge O O O O Ge Ge Gd O O O Ge O Gd O O O O Gd O Gd", "tags": "1010001111111110011110001100010101011111001110111010111000000010011100001121121121221222111112221212112112221122111122222121122111112122222122211111111111111111111111", "positions_angstrom": [[6.385, 6.974, 11.198], [4.009, 0.845, 5.689], [1.102, 5.456, 15.527], [4.506, 9.771, 5.804], [3.148, 3.468, 6.157], [2.521, 4.906, 6.753], [3.078, 4.869, 9.673], [9.103, 2.96, 9.214], [5.547, 6.222, 13.593], [0.384, 4.555, 12.489], [7.422, 9.691, 13.465], [2.996, 0.479, 14.107], [1.741, 5.378, 10.416], [9.951, 9.063, 16.943], [6.714, 6.01, 12.467], [4.399, 2.02, 8.049], [7.486, 9.611, 5.996], [4.092, 2.133, 9.649], [5.28, 2.808, 16.798], [3.642, 0.756, 10.373], [0.388, 7.958, 20.247], [7.993, 0.663, 5.854], [10.472, 0.589, 6.239], [8.596, 8.468, 5.582], [4.461, 9.953, 10.928], [6.478, 4.981, 9.427], [9.773, 7.464, 6.137], [3.448, 8.718, 5.093], [9.188, 4.302, 8.267], [10.336, 3.008, 12.085], [3.411, 1.947, 6.752], [6.55, 3.761, 10.508], [0.634, 7.739, 5.248], [4.117, 5.402, 13.98], [2.069, 1.305, 7.41], [1.0, 9.656, 12.218], [4.611, 3.973, 14.475], [0.193, 9.034, 15.495], [1.63, 5.544, 12.02], [7.797, 2.872, 10.124], [2.666, 6.396, 6.045], [0.243, 10.16, 8.635], [9.196, 8.616, 10.251], [2.961, 3.267, 9.87], [4.082, 7.615, 17.322], [9.349, 5.873, 6.065], [5.62, 9.701, 9.806], [1.769, 8.457, 11.359], [1.337, 7.132, 12.272], [8.902, 1.745, 8.133], [5.338, 2.722, 10.487], [9.834, 4.478, 6.778], [4.261, 5.725, 10.384], [5.92, 10.214, 13.78], [10.216, 2.911, 10.448], [1.863, 9.152, 6.933], [10.144, 7.732, 7.714], [6.03, 9.548, 5.223], [9.42, 3.087, 5.973], [0.948, 4.583, 6.927], [9.185, 1.55, 6.532], [3.348, 5.159, 8.11], [5.682, 6.322, 9.875], [7.209, 9.273, 7.559], [2.166, 7.961, 5.819], [8.141, 6.544, 13.014], [10.331, 8.639, 9.109], [6.691, 4.466, 11.973], [1.078, 0.036, 7.295], [4.611, 9.432, 7.402], [5.838, 8.989, 8.357], [5.655, 7.423, 8.745], [5.67, 5.576, 17.136], [3.349, 8.766, 11.174], [1.695, 4.371, 23.854], [8.185, 6.722, 16.184], [0.317, 0.01, 14.773], [4.134, 0.862, 23.904], [8.594, 1.882, 17.849], [10.363, 1.03, 18.024], [1.73, 2.624, 21.898], [3.004, 5.204, 12.806], [1.694, 0.87, 23.851], [6.946, 7.865, 23.855], [0.498, 0.824, 20.341], [5.571, 4.365, 22.381], [0.323, 4.367, 22.379], [8.239, 6.114, 23.479], [9.063, 2.927, 19.525], [7.765, 4.445, 19.756], [8.541, 6.082, 19.204], [2.27, 6.614, 16.711], [0.693, 4.441, 20.227], [4.136, 4.364, 23.905], [5.571, 0.863, 22.382], [9.384, 0.866, 23.907], [4.715, 9.968, 18.291], [1.732, 9.615, 21.897], [2.912, 5.522, 18.375], [9.387, 4.366, 23.905], [2.158, 9.633, 18.647], [6.852, 8.259, 17.827], [9.702, 2.618, 22.089], [5.699, 1.228, 14.314], [5.737, 4.778, 19.873], [8.238, 9.613, 23.48], [9.708, 9.619, 22.091], [4.454, 2.613, 22.091], [3.612, 9.368, 20.005], [8.696, 9.247, 19.256], [6.981, 6.116, 21.896], [9.706, 6.116, 22.086], [3.14, 7.399, 19.988], [4.647, 1.553, 18.432], [5.446, 8.105, 20.133], [8.794, 7.556, 17.913], [8.236, 2.615, 23.482], [4.456, 9.612, 22.089], [6.982, 9.61, 21.898], [6.946, 4.368, 23.852], [1.696, 7.864, 23.848], [6.707, 9.638, 19.387], [1.732, 6.112, 21.893], [4.687, 6.369, 18.961], [9.993, 8.066, 14.391], [4.456, 6.113, 22.089], [0.32, 0.869, 22.381], [5.17, 0.552, 20.294], [7.625, 3.787, 17.77], [2.964, 2.206, 19.197], [0.216, 9.81, 19.098], [1.008, 2.589, 19.412], [9.388, 7.864, 23.901], [2.137, 2.864, 15.046], [0.323, 7.865, 22.376], [5.574, 7.863, 22.382], [2.987, 6.113, 23.477], [2.986, 2.615, 23.48], [4.136, 7.863, 23.905], [1.387, 6.284, 19.729], [2.987, 9.612, 23.479], [6.98, 2.614, 21.899], [6.943, 0.864, 23.852], [4.049, 2.138, 15.056], [7.326, 4.172, 14.996], [8.465, 2.809, 14.616], [8.271, 1.636, 15.83], [0.728, 3.482, 17.602], [0.58, 6.794, 17.9], [1.702, 8.436, 15.826], [1.405, 0.448, 13.444], [6.398, 4.111, 16.552], [8.92, 8.641, 12.424], [5.155, 10.135, 12.34], [6.953, 0.97, 18.464], [3.563, 1.162, 16.756], [0.984, 3.716, 15.935], [0.886, 1.898, 12.612], [3.494, 9.608, 16.389], [1.2, 8.161, 9.889], [9.881, 3.73, 15.156], [8.896, 2.772, 12.896], [5.239, 9.237, 14.956], [5.978, 7.39, 15.911], [3.648, 6.367, 15.162], [9.466, 5.926, 14.701]]}, "structure_after_r2SCAN": {"cell_angstrom": [10.5, 10.5, 29.0], "elements": "O O O Si O Si Si Si O O O O O O Si O Si Si O O O O O O Si O Si O O Si Si Si O Si O O O Si Si O O O O O O O O Si O O O Si O Si O O O O O O Si O Si O Si O Si O Si O Si O O O O O O O Hf O O O O O O Hf Hf Hf O Hf O Hf O O Hf O O O O O O O O O O Hf O O Hf O O O O Hf O Hf Hf O O O O Hf O Hf O O Hf O O O Hf Hf O O Hf Hf Hf Hf O Hf Hf O O Hf O Ge O O O O Ge Ge Gd O O O Ge O Gd O O O O Gd O Gd", "tags": "1010001111111110011110001100010101011111001110111010111000000010011100001121121121221222111112221212112112221122111122222121122111112122222122211111111111111111111111", "positions_angstrom": [[6.542, 6.929, 11.078], [4.009, 0.845, 5.689], [1.335, 5.431, 15.251], [4.506, 9.771, 5.804], [3.148, 3.468, 6.157], [2.521, 4.906, 6.753], [3.122, 4.88, 9.674], [9.137, 2.956, 9.197], [5.665, 6.277, 13.449], [0.483, 4.537, 12.436], [7.557, 9.847, 13.338], [3.15, 0.469, 13.947], [1.78, 5.409, 10.375], [10.088, 9.133, 16.814], [6.856, 6.008, 12.377], [4.399, 2.02, 8.049], [7.486, 9.611, 5.996], [4.112, 2.124, 9.656], [5.426, 2.86, 16.58], [3.646, 0.747, 10.364], [0.473, 8.073, 19.898], [7.993, 0.663, 5.854], [10.472, 0.589, 6.239], [8.596, 8.468, 5.582], [4.492, 9.949, 10.896], [6.476, 4.907, 9.348], [9.773, 7.464, 6.137], [3.448, 8.718, 5.093], [9.188, 4.302, 8.267], [10.46, 3.009, 11.972], [3.411, 1.947, 6.752], [6.593, 3.72, 10.471], [0.634, 7.739, 5.248], [4.225, 5.522, 13.859], [2.069, 1.305, 7.41], [1.085, 9.666, 12.135], [4.69, 4.131, 14.494], [0.308, 9.073, 15.363], [1.706, 5.554, 11.987], [7.856, 2.842, 10.13], [2.666, 6.396, 6.045], [0.243, 10.16, 8.635], [9.196, 8.592, 10.184], [3.01, 3.282, 9.897], [4.212, 7.691, 17.142], [9.349, 5.873, 6.065], [5.646, 9.737, 9.768], [1.832, 8.448, 11.309], [1.41, 7.136, 12.239], [8.902, 1.745, 8.133], [5.388, 2.671, 10.476], [9.834, 4.478, 6.778], [4.32, 5.726, 10.363], [6.051, 10.348, 13.653], [10.31, 2.94, 10.344], [1.863, 9.152, 6.933], [10.144, 7.732, 7.714], [6.03, 9.548, 5.223], [9.42, 3.087, 5.973], [0.948, 4.583, 6.927], [9.185, 1.55, 6.532], [3.348, 5.159, 8.11], [5.745, 6.281, 9.821], [7.209, 9.273, 7.559], [2.166, 7.961, 5.819], [8.263, 6.559, 12.936], [10.355, 8.631, 9.092], [6.777, 4.456, 11.911], [1.078, 0.036, 7.295], [4.611, 9.432, 7.402], [5.838, 8.989, 8.357], [5.655, 7.423, 8.745], [5.748, 5.663, 16.921], [3.412, 8.734, 11.11], [1.828, 4.531, 23.53], [8.338, 6.78, 16.107], [0.452, 0.054, 14.659], [4.267, 1.022, 23.58], [8.709, 1.956, 17.582], [10.494, 1.155, 17.7], [1.863, 2.784, 21.573], [3.111, 5.208, 12.706], [1.827, 1.031, 23.526], [7.08, 8.025, 23.531], [0.618, 0.974, 20.038], [5.705, 4.525, 22.057], [0.457, 4.527, 22.054], [8.373, 6.274, 23.154], [9.242, 3.018, 19.206], [7.89, 4.461, 19.502], [8.686, 6.103, 19.021], [2.409, 6.642, 16.485], [0.826, 4.57, 19.937], [4.27, 4.524, 23.581], [5.704, 1.023, 22.058], [9.518, 1.026, 23.582], [4.836, 10.074, 18.068], [1.865, 9.775, 21.572], [3.049, 5.634, 18.181], [9.521, 4.526, 23.58], [2.26, 9.734, 18.366], [7.003, 8.312, 17.697], [9.836, 2.778, 21.764], [5.807, 1.404, 14.04], [5.868, 4.856, 19.627], [8.371, 9.773, 23.156], [9.841, 9.779, 21.767], [4.588, 2.773, 21.767], [3.711, 9.49, 19.729], [8.824, 9.382, 19.056], [7.115, 6.276, 21.571], [9.839, 6.276, 21.761], [3.234, 7.558, 19.719], [4.802, 1.646, 18.201], [5.549, 8.231, 19.886], [8.952, 7.626, 17.824], [8.37, 2.776, 23.157], [4.59, 9.772, 21.764], [7.116, 9.77, 21.574], [7.08, 4.528, 23.527], [1.829, 8.024, 23.524], [6.848, 9.758, 19.18], [1.866, 6.272, 21.568], [4.807, 6.494, 18.756], [10.07, 8.101, 14.303], [4.59, 6.273, 21.764], [0.454, 1.029, 22.057], [5.364, 0.704, 20.018], [7.727, 3.859, 17.521], [3.131, 2.229, 19.006], [0.326, 9.963, 18.816], [1.192, 2.718, 19.172], [9.521, 8.024, 23.577], [2.217, 2.792, 14.673], [0.457, 8.025, 22.052], [5.708, 8.023, 22.057], [3.121, 6.273, 23.153], [3.12, 2.775, 23.156], [4.27, 8.023, 23.581], [1.509, 6.399, 19.448], [3.121, 9.772, 23.155], [7.113, 2.774, 21.574], [7.077, 1.024, 23.527], [4.172, 2.219, 14.874], [7.48, 4.26, 14.787], [8.557, 2.835, 14.455], [8.269, 1.618, 15.597], [1.178, 3.566, 17.363], [0.681, 6.786, 17.601], [1.796, 8.439, 15.638], [1.542, 0.487, 13.332], [6.482, 4.212, 16.314], [9.036, 8.699, 12.361], [5.236, 10.115, 12.269], [7.102, 1.035, 18.204], [3.681, 1.28, 16.538], [1.185, 3.697, 15.673], [0.996, 1.86, 12.403], [3.562, 9.688, 16.19], [1.233, 8.149, 9.847], [9.978, 3.678, 15.156], [9.032, 2.766, 12.764], [5.42, 9.423, 14.864], [6.169, 7.534, 15.76], [3.753, 6.604, 14.925], [9.595, 5.923, 14.64]]}, "run_times": ["melt and quench of 2 cells with the learned potential PET-MAD, 64 runs (166 atoms): 2,104 to 4,694 s each on 4 vCPUs (AMD EPYC, Intel Xeon).", "r²SCAN relaxation in VASP, 128 runs (166 atoms): 551 to 18,823 s each on 16 vCPUs (AMD EPYC, Intel Xeon).", "HSE06 single point in VASP, 4 runs (166 atoms): 1,430 to 2,333 s each on 16 vCPUs (AMD EPYC, Intel Xeon)."]}